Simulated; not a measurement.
{"formula": "La3ScSe6", "space_group": "Pnnm", "property": "relaxed structure and formation energy", "method": {"name": "r²SCAN+rVV10", "program": "dft"}, "notes": ["A learned potential took the relaxation's first steps, and DFT finished it. No distortion of lower symmetry was looked for, except any that an order of spins or orbitals brings, so the crystal may be unstable against one.", "The hull is built from a list of measured and predicted phases of these elements, in the same method. Most of those were relaxed by a learned potential and then loosely by DFT, which in a few left the potential's cell as it was.", "In our tests the cohesive energies of 22 transition metals missed by 0.4 eV per atom on average, and a compound carries its elements' errors in proportion.", "A label such as La1 counts that element's sites, in the structure's order.", "The formation energy is relative to double hcp La, hcp Sc (ferromagnetic in r²SCAN+rVV10, unlike the real metal; the moments lower that metal by about 40 meV per Sc atom) and trigonal Se.", "Our list of phases has no other structure of this formula, so none was compared."], "caution": "Some of these results are doubtful; see the notes after them.", "values": {"formation_energy_eV_per_atom": -2.281, "energy_above_hull_meV_per_atom": 0, "cohesive_energy_eV_per_atom": 5.59, "band_gap_eV": 0.55, "gap_is_direct": true, "least_direct_gap_eV": 0.55, "density_g_per_cm3": 5.89, "volume_Å3_per_atom": 26.37, "magnetic_order": "none", "dimensions_of_bonding": 3, "is_polar": false, "nearest_neighbours_Å": {"Sc–Se": 2.59, "La–Se": 2.95}, "neighbours": {"La1": "8 Se at 3.01 to 3.36 Å [1 more Se at 3.98 Å]", "La2": "7 Se at 2.95 to 3.12 Å", "La3": "8 Se at 3.05 to 3.19 Å", "Sc1 and Sc2": "6 Se at 2.59 to 2.77 Å [ScSe₆ octahedron, angles 82 to 98°]", "Se1 and Se4": "5 La at 2.99 to 3.29 Å", "Se2": "1 Sc at 2.59 Å and 3 La (1 at 2.95 and 2 at 3.05 Å)", "Se3": "1 Sc at 2.69 Å and 4 La (2 at 3.05 and 2 at 3.13 Å)", "Se5 and Se6": "2 Sc at 2.75 to 2.77 Å (97 to 98° apart) and 3 La at 3.08 to 3.36 Å"}, "shortest_distances_of_other_pairs_Å": {"La–Sc": 3.98}, "lowest_mixture_of_other_formulas": [{"formula": "La2Se3", "space_group": "Pnma", "share_of_atoms": 0.5, "formation_energy_eV_per_atom": -2.356, "structure_is_by_analogy": true}, {"formula": "LaScSe3", "space_group": "Pnma", "share_of_atoms": 0.5, "formation_energy_eV_per_atom": -2.188, "structure_is_from": "our own calculations"}], "energy_above_that_mixture_meV_per_atom": -9}, "structure": {"cell": {"a": 14.576, "b": 17.465, "c": 4.143}, "sites": [["La", "4g", 0.2461, 0.0992, 0], ["La", "4g", 0.3202, 0.8502, 0], ["La", "4g", 0.4501, 0.2831, 0], ["Sc", "2a", 0, 0, 0], ["Sc", "2c", 0, 0.5, 0], ["Se", "4g", 0.1027, 0.245, 0], ["Se", "4g", 0.125, 0.8949, 0], ["Se", "4g", 0.183, 0.4784, 0], ["Se", "4g", 0.1865, 0.7108, 0], ["Se", "4g", 0.4122, 0.5753, 0], ["Se", "4g", 0.4765, 0.1017, 0]], "relaxed_in": "r²SCAN+rVV10", "before_relaxation": {"source": "a guess, made by putting other elements into another crystal's structure, and relaxing or resizing it with learned potentials", "space_group": "Pnnm", "cell": {"a": 14.746, "b": 17.475, "c": 4.151}, "sites": [["La", "4g", 0.2445, 0.0999, 0], ["La", "4g", 0.3195, 0.8505, 0], ["La", "4g", 0.4512, 0.2828, 0], ["Sc", "2a", 0, 0, 0], ["Sc", "2c", 0, 0.5, 0], ["Se", "4g", 0.1027, 0.2456, 0], ["Se", "4g", 0.1242, 0.8947, 0], ["Se", "4g", 0.1825, 0.4792, 0], ["Se", "4g", 0.1875, 0.7109, 0], ["Se", "4g", 0.4126, 0.5759, 0], ["Se", "4g", 0.4784, 0.1019, 0]]}}, "notes_on_the_results": {"notes": ["With a gap as narrow as this crystal's, r²SCAN+rVV10 can put the wrong valley lowest, as it does in Ge.", "Through its 8 Se, La1 shares faces with 3 La, edges with 5 La and 3 Sc, and corners with 5 La and 2 Sc. Through its 7 Se, La2 shares a face with 1 La, edges with 7 La and 2 Sc, and corners with 5 La and 1 Sc. Through its 8 Se, La3 shares faces with 4 La, edges with 4 La and 2 Sc, and corners with 4 La and 2 Sc. Through its 6 Se, Sc1 shares edges with 6 La and 2 Sc, and corners with 6 La. Through its 6 Se, Sc2 shares edges with 8 La and 2 Sc, and corners with 4 La.", "The relaxed crystal is itself among the listed phases, one built by analogy with a form of Sm₃CrSe₆.", "No moments survive from a start with parallel spins.", "The band gap is direct, at Γ.", "At its size, the gap in r²SCAN+rVV10 is typically 20 to 40% too narrow, by our tests, and can be under half the real one."], "on_the_method": {"known_error": "On compounds with a large volume per atom in our tests, it missed measured formation enthalpies by 0.06 eV per atom and volumes by 1.7% on average. Its competing phases and elements may have used any of our builds. Put on one zero, their energies agreed within 0.13 meV per atom in nine of ten, but about one magnetic run in fifty ended in another state."}}, "run_times": {"relaxation_and_ground_state": ["The learned potential PET-MAD, first guess at the structure, which DFT may not use (40 atoms): 16 s on 4 vCPUs (AMD EPYC).", "r²SCAN+rVV10 single point, 3 runs (40 atoms): from 14 s (8 k-points, spin-polarised) to 48 s (48 k-points) on 16 vCPUs, summing to 83 s.", "r²SCAN+rVV10 relaxation (40 atoms, 16 k-points, 6 steps): 28 s on 16 vCPUs (AMD EPYC).", "r²SCAN+rVV10 single point with band energies, 2 runs (40 atoms, 24 k-points): 15 s (bands at 5 k-points) and 77 s (bands at 68 k-points) on 16 vCPUs.", "Together these used 55 vCPU-minutes."]}}